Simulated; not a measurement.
{"formula": "BaIBr", "space_group": "Pnma", "property": "effective masses", "method": {"name": "r²SCAN+rVV10 without spin–orbit coupling or phonons, as the bare bands' conductivity masses, averaged over each edge's carriers at 300 K", "program": "The DFT code and BoltzTraP2 26.3.1", "known_error": "In our tests against HSE06 with spin–orbit coupling, r²SCAN's mean masses were 8% off for the electrons of 12 semiconductors and 13% off for the holes of nine, which were mostly too light."}, "notes": ["A carrier's mass is the harmonic mean over directions.", "The distance to the next band is the least at one k-point, among the states within 0.1 eV of the edge.", "Spin–orbit coupling on its heavy atoms can change the masses markedly.", "The remaining notes are on the crystal's structure and ground state.", "The gap of a halide in r²SCAN+rVV10 is typically 25 to 35% too narrow, by our tests.", "With spin–orbit coupling a gap in r²SCAN+rVV10 is usually too narrow, so it needn't be nearer the real one than the gap without."], "values": {"electron_mass_mₑ": 0.54, "electron_masses_by_direction_mₑ": {"along b": 0.51, "along a": 0.52, "along c": 0.6}, "electron_density_of_states_mass_mₑ": 0.53, "effective_density_of_conduction_states_at_300_K_per_cm3": 9.8e+18, "conduction_bottom_at": "Γ", "distance_to_the_next_conduction_band_eV": 0.64, "hole_mass_mₑ": 1.4, "hole_masses_by_direction_mₑ": {"along c": 0.81, "along b": 1.7, "along a": 3.0}, "hole_density_of_states_mass_mₑ": 1.5, "effective_density_of_valence_states_at_300_K_per_cm3": 4.5e+19, "valence_top_at": "Γ", "distance_to_the_next_valence_band_eV": 0.07}, "structure": {"cell": {"a": 8.691, "b": 5.059, "c": 10.067}, "sites": [["Ba", "4c", 0.2298, 0.25, 0.1252], ["I", "4c", 0.4716, 0.25, 0.8303], ["Br", "4c", 0.3561, 0.25, 0.4341]], "relaxed_in": "r²SCAN+rVV10", "starting_structure": "a calculated one from the Materials Project"}, "ground_state": {"method": "r²SCAN+rVV10", "program": "dft", "energy_above_hull_meV_per_atom": 0, "magnetic_order": "none"}, "run_times": {"this_property": ["r²SCAN+rVV10 single point with band energies, 5 runs (12 atoms, 24 k-points): from 5 s (bands at 32 k-points) to 33 s (bands at 320 k-points) on 16 vCPUs (Intel Xeon), summing to 84 s.", "r²SCAN+rVV10 single point with band energies (12 atoms, 24 k-points, bands at 9 k-points): 8 s on 4 vCPUs (Intel Xeon).", "BoltzTraP2, band interpolation and Boltzmann transport (12 atoms, 5 bands, 396 irreducible k-points): 7 s on 4 vCPUs (Intel Xeon).", "Together these used 23 vCPU-minutes."]}}